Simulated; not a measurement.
{"formula": "KVCl4", "space_group": "I4_1/amd", "property": "magnetic ground state among collinear orders", "method": {"name": "r²SCAN+U+rVV10 (U = 1 eV on V)", "program": "dft", "known_error": "On oxides and halides with a U in our tests, it told rightly whether a magnet has a net moment or is an antiferromagnet in 158 of 184, missed measured ordered moments by 0.3 μB on average, and gave an order to 10 of 11 that really have none. Its competing phases and elements may have used any of our builds. Put on one zero, their energies agreed within 0.13 meV per atom in nine of ten, but about one magnetic run in fifty ended in another state."}, "notes": ["The moments are spins alone, and a site's is that within a sphere whose radius is about 0.4 of its atom's shortest bond.", "In our tests on five chlorides and bromides, the gap in r²SCAN with a U was up to 1.5 eV too narrow."], "caution": "Some of these results are doubtful; see the notes after them.", "structure": {"origin_choice": 2, "cell": {"a": 9.652, "c": 8.15}, "sites": [["K", "4a", 0, 0.75, 0.125], ["V", "4b", 0, 0.25, 0.375], ["Cl", "16h", 0, 0.0664, 0.208]], "relaxed_in": "r²SCAN+U+rVV10 (U = 1 eV on V)", "starting_structure": "a calculated one from the Alexandria database"}, "values": {"magnetic_order": "ferromagnetic", "kind_of_order_is_decided_in_this_method": false, "net_moment_μB_per_formula_unit": 2.0, "magnetisation_T": 0.12, "site_moments_μB": {"V": 1.66}, "list_of_orders": [{"order": "spins opposed in 3/4 of the V–V pairs at 5.24 Å", "energy_meV_per_magnetic_atom": -0.2}, {"order": "spins opposed in all of the V–V pairs at 5.24 Å", "energy_meV_per_magnetic_atom": -0.1}, {"order": "spins opposed in half of the V–V pairs at 5.24 Å", "energy_meV_per_magnetic_atom": 0.0}, {"order": "parallel spins", "energy_meV_per_magnetic_atom": 0}]}, "ground_state": {"method": "r²SCAN+U+rVV10", "program": "dft", "energy_above_hull_meV_per_atom": 95}, "notes_on_the_results": {"notes": ["By their coarse meshes of k-points, the list's energies can be several meV off.", "The lowest orders that were compared lie within 1 meV per magnetic atom of each other, so in this method the crystal would order only below about 10 K, if at all, unless other pairs of spins couple more strongly.", "The magnetic order is undecided, since the lowest states are too close to rank with confidence. One of them has opposed spins and no net moment, and the values are for another.", "No state is clearly lower than this one, of those found from six collinear starts. The list's distances and energies, per V, are from rougher runs with fewer k-points, on the structure relaxed from parallel spins. With the two compared states relaxed and with the full k-points, the lowest of them lies 0.1 meV per V below this state, which is too little to count. The gap depends on the order: in r²SCAN+U+rVV10 and on the same k-points, another state, with opposed spins and no net moment, has a gap that is 0.23 eV wider. The list leaves out further states, from +0.2 up.", "The electrons with a U may settle in several states, and this is the lowest that a search found in this cell."]}}